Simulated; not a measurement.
{"formula": "Li2BeTiO4", "space_group": "I-4", "property": "refractive index and optical absorption", "method": {"name": "r²SCAN by independent particles, moved to HSE06's gap, without excitons, local fields, phonons or spin–orbit coupling", "program": "dft", "known_error": "In our tests on 54 crystals with direct gaps over 1.2 eV, it missed the refractive index measured below the gap by 3% on average, while Abbe numbers were about a quarter too high, and absorption near the edge was often only half the measured."}, "notes": ["The onsets share the error of HSE06's gap. In our tests on 35 oxides of early transition metals to which it gave over 4 eV, HSE06's gap was always wider than the measured one, mostly an edge of absorption, by 1.0 eV on average.", "Coordinates of k are in the reciprocal axes of the conventional cell.", "The remaining notes are on the crystal's structure and ground state.", "In a wide-gap oxide of Ti, V, Nb, Ta, Mo or W, the gap in r²SCAN is typically 0 to 15% below the measured edge of absorption, by our tests."], "structure": {"cell": {"a": 4.393, "c": 8.058}, "sites": [["Li", "2a", 0, 0, 0], ["Li", "2c", 0, 0.5, 0.25], ["Be", "2b", 0, 0, 0.5], ["Ti", "2d", 0, 0.5, 0.75], ["O", "8g", 0.204, 0.2322, 0.6185]], "relaxed_in": "r²SCAN", "starting_structure": "a calculated one from the Alexandria database"}, "values": {"refractive_index_at_long_wavelengths": 1.82, "electronic_permittivity": 3.3, "refractive_index_at_589_nm": 1.85, "refractive_index_at_589_nm_by_polarisation": {"across c": 1.83, "along c": 1.87}, "birefringence_at_long_wavelengths": 0.029, "birefringence_at_589_nm": 0.031, "abbe_number": 43, "onset_of_direct_absorption_at_1_per_μm_eV": 6.88, "onset_above_band_gap_eV": 0.08, "onset_of_direct_absorption_at_10_per_μm_eV": 6.92, "direct_absorption_at_589_nm_per_μm": 0, "efficiency_of_an_ideal_solar_cell_0.5_μm_thick_by_direct_absorption_percent": 0.0}, "ground_state": {"method": "r²SCAN", "program": "dft", "energy_above_hull_meV_per_atom": 80, "magnetic_order": "none"}, "notes_on_the_results": {"notes": ["Every transition is moved up by 1.39 eV, which makes the least direct gap 6.88 eV, as in HSE06. The band gap in HSE06 is 6.80 eV, and without phonons nothing is absorbed between the two.", "The transition across r²SCAN's least direct gap, at a point near k = (0.2, 0.05, 1), is weak: its Kane energy 2|p|²/m is 0.13 eV, as a mean over polarisations (0.15 across c and 0.09 along c). The first transition at that point whose mean Kane energy is 1 eV or more lies 1.49 eV higher. But absorption is strong just above that gap, so the transition across the least direct gap doesn't describe the edge.", "Up to 14 eV, the mean ε₂, smoothed by 0.1 eV, has 5 peaks, of which the lowest in energy and the most prominent are 4.8 at 7.2 eV, 8.0 at 8.6 eV, 5.0 at 9.6 eV and 2.2 at 12.8 eV."]}, "run_times": {"this_property": ["HSE06 single point with band energies (8 atoms, 75 k-points, bands at 7 k-points): 8 s on 16 vCPUs (Intel Xeon).", "r²SCAN single point with independent-particle optics (8 atoms, 200 k-points, 100-point k-mesh for the optics, 47 bands, k·p interpolation between the k-points): 33 s on 4 vCPUs (Intel Xeon).", "r²SCAN single point with independent-particle optics (8 atoms, 200 k-points, 1 k-point for the optics, 19 empty bands): 16 s on 4 vCPUs (Intel Xeon).", "Together these used 5.4 vCPU-minutes."]}}